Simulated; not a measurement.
{"formula": "LiV2Br6", "space_group": "P-31m", "property": "magnetic ground state among collinear orders", "method": {"name": "r²SCAN+U+rVV10 (U = 1 eV on V)", "program": "dft", "known_error": "On oxides and halides with a U in our tests, it told rightly whether a magnet has a net moment or is an antiferromagnet in 158 of 184, missed measured ordered moments by 0.3 μB on average, and gave an order to 10 of 11 that really have none. Its competing phases and elements may have used any of our builds. Put on one zero, their energies agreed within 0.13 meV per atom in nine of ten, but about one magnetic run in fifty ended in another state."}, "notes": ["The moments are spins alone, and a site's is that within a sphere whose radius is about 0.4 of its atom's shortest bond.", "The polarisation is averaged over about 0.1 eV."], "caution": "Some of these results are doubtful; see the notes after them.", "structure": {"cell": {"a": 6.529, "c": 6.035}, "sites": [["Li", "1a", 0, 0, 0], ["V", "2d", "1/3", "2/3", 0.5], ["Br", "6k", 0.3467, 0, 0.2583]], "relaxed_in": "r²SCAN+U+rVV10 (U = 1 eV on V)", "starting_structure": "a calculated one from the Alexandria database"}, "values": {"magnetic_order": "ferromagnetic", "kind_of_order_is_decided_in_this_method": true, "net_moment_μB_per_formula_unit": 5.0, "magnetisation_T": 0.26, "site_moments_μB": {"V": 2.26, "Br": -0.03}, "spin_polarisation_at_fermi_level_percent": 100, "whole_band_gap_of_the_insulating_spin_eV": 4.06, "list_of_orders": [{"order": "parallel spins", "energy_meV_per_magnetic_atom": 0}, {"order": "spins opposed in none of the V–V pairs at 3.77 Å and all at 6.04 Å", "energy_meV_per_magnetic_atom": 9.2}, {"order": "spins opposed in 1/3 of the V–V pairs at 3.77 Å and none at 6.04 Å", "energy_meV_per_magnetic_atom": 9.4}, {"order": "spins opposed in 2/3 of the V–V pairs at 3.77 Å and all at 6.04 Å", "energy_meV_per_magnetic_atom": 13.1}, {"order": "spins opposed in all of the V–V pairs at 3.77 Å and none at 6.04 Å", "energy_meV_per_magnetic_atom": 30}]}, "ground_state": {"method": "r²SCAN+U+rVV10", "program": "dft", "energy_above_hull_meV_per_atom": 31}, "notes_on_the_results": {"notes": ["By their coarse meshes of k-points, the list's energies can be several meV off.", "This is the lowest state found from 13 collinear starts. The list's distances and energies, per V, are from rougher runs with fewer k-points, on the structure relaxed from parallel spins. With the two compared states relaxed and with the full k-points, the best other state (spins opposed in 2/3 of the pairs at 3.77 Å and all at 6.04 Å) lies 8.5 meV per V higher. The list leaves out further states, from +13.5 up.", "The electrons with a U may settle in several states, and this is the lowest that a search found in this cell.", "It is a half-metal, with its gap in the minority spin.", "The crystal comes out as a metal with its U, which suits insulators: a U favours moments, and an order of charges or orbitals that would open a gap can be missed."]}}